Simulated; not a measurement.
{"formula": "NbRuSb", "space_group": "F-43m", "property": "Pockels effect", "method": {"name": "r²SCAN perturbation theory for χ⁽²⁾, the Raman tensors, the Born charges and the vibrations at Γ, in a clamped cell at 0 K and at low optical frequency", "program": "The DFT code, with our own scripts for combining those by Veithen, Gonze and Ghosez's formula", "known_error": "In our tests on three crystals whose gaps in r²SCAN are under 1.5 eV, CdSe's r was 0.9 times the measured one, GaAs's 1.4 times, and CuCl's had the wrong sign."}, "notes": ["r is in Voigt's notation, with x, y and z along a, b and c. Symmetry gives the entries that aren't listed, and all change sign in the inverted crystal.", "Each largest value is over all polarisations of the light and directions of the field. The field's sense, which isn't given, is the one that makes r positive, and its parts' signs follow that.", "A field E changes the refractive index n by −n³rE/2.", "A direction in square brackets is a lattice vector's.", "The values leave out spin–orbit coupling."], "caution": "The crystal's structure or ground state is in some doubt; see the notes after the results.", "structure": {"cell": {"a": 6.162}, "sites": [["Nb", "4a", 0, 0, 0], ["Ru", "4c", 0.25, 0.25, 0.25], ["Sb", "4b", 0.5, 0.5, 0.5]], "relaxed_in": "r²SCAN", "starting_structure": "a calculated one from the Materials Project"}, "values": {"largest_r_pm_per_V": 2.29, "largest_n3r_pm_per_V": 207, "largest_n3r_over_the_permittivity_along_the_field_pm_per_V": 5.92, "of_the_largest_r": {"light_polarised": "along [111]", "field": "along [111]", "electrons_part_pm_per_V": 0.96, "ions_part_pm_per_V": 1.33, "clamped_permittivity_along_the_field": 34.9, "vibrations_that_give_most": [{"frequency_cm-1": 229, "part_pm_per_V": 0.79, "kinetic_energy": "68% on Ru, 20% on Sb and 12% on Nb"}, {"frequency_cm-1": 187, "part_pm_per_V": 0.54, "kinetic_energy": "58% on Nb and 42% on Sb"}]}, "r_pm_per_V": {"r41": -1.98}, "electrons_parts_pm_per_V": {"r41": -0.83}, "ions_parts_pm_per_V": {"r41": -1.15}, "refractive_index": 4.485}, "ground_state": {"method": "r²SCAN", "program": "dft", "energy_above_hull_meV_per_atom": 0, "magnetic_order": "none"}, "notes_on_the_results": {"notes": ["The electrons' response keeps r²SCAN's own gap, which is about 0.6 eV on its k-mesh, though a mesh can miss the band edges. The cell is clamped, as above its acoustic resonances, so the part that a piezoelectric strain adds is left out.", "The product n³r is largest for about the same light and field as r.", "The ratio of n³r to the clamped permittivity along the field is largest for about the same light and field as r.", "The remaining notes are on the crystal's structure and ground state.", "Without spin–orbit coupling, a narrow gap in r²SCAN of a compound of Sb, Te, Hg or Tl can be too wide as well as too narrow."]}, "run_times": {"this_property": ["r²SCAN DFPT Raman tensors and χ⁽²⁾ with their ground state (3 atoms, 6×6×6 k-mesh, 6×6×6 k-mesh for the density and further k-points of its own for the field's response): 14 s on 16 vCPUs (Intel Xeon).", "r²SCAN DFPT Γ-point phonons, permittivity and Born charges with their ground state (3 atoms, 6×6×6 k-mesh, 6×6×6 k-mesh for the density and further k-points of its own for the field's response): 14 s on 4 vCPUs (AMD EPYC).", "Together these used 4.7 vCPU-minutes."]}}